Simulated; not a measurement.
{"formula": "La2CoNiSi4", "space_group": "Amm2", "property": "electric field gradients and quadrupole couplings", "method": {"name": "r²SCAN", "program": "our DFT code", "known_error": "In our tests on 74 crystals, none a known magnet or with a U, 83 quadrupole couplings lay typically 10% from the measured ones, but small ones can be far off, and in four salts with nearly degenerate d orbitals Fe's Mössbauer splittings were mostly 1.6 to 3 times too large."}, "notes": ["The gradients are for atoms at rest. Vzz is the tensor's principal value of largest size. A coupling is the size of eQVzz/h, for the isotope's tabulated quadrupole moment Q (Stone, IAEA, INDC(NDS)-0833, 2021). A site's number counts its element's sites in the structure's order.", "The gradient at Ni is less sure than the known error says. In our repeats of gradients over 0.3 × 10²¹ V/m² that passed our other checks, our DFT code's and VASP's sizes differed by over a quarter at 17 of 48 sites of Ni and 12 of 44 of Ir, against 4% of all others.", "The gradients are those of the magnetic state, whose order, uneven filling of the orbitals or slight distortion can give a site a gradient or an asymmetry that the structure's symmetry forbids. Where it makes a site's atoms differ, the largest is given. An NQR line leaves out the hyperfine field of that order, which would split it.", "The remaining notes are on the crystal's structure and ground state.", "r²SCAN puts the magnetic metals Cr, Fe and Co too low in energy beside many of their compounds, so one that has been made can seem unstable, most of all where that element is among its competing phases."], "caution": "Some of these results are doubtful; see the notes after them.", "values": {"sites": {"La1": {"Vzz_1e21_V_per_m2": -3.61, "asymmetry": 0.83, "isotope": "139La", "quadrupole_coupling_size_MHz": 18.0, "highest_NQR_line_MHz": 3.57}, "La2": {"Vzz_1e21_V_per_m2": 4.99, "asymmetry": 0.62, "isotope": "139La", "quadrupole_coupling_size_MHz": 24.8, "highest_NQR_line_MHz": 5.11}, "Co": {"Vzz_1e21_V_per_m2": 0.95, "asymmetry": 0.0, "Vzz_axis": "along b", "isotope": "59Co", "quadrupole_coupling_size_MHz": 9.61, "highest_NQR_line_MHz": 2.06}, "Ni": {"Vzz_1e21_V_per_m2": 1.59, "asymmetry": 0.76, "isotope": "61Ni", "quadrupole_coupling_size_MHz": 6.23, "highest_NQR_line_MHz": 3.4}, "Si1": {"Vzz_1e21_V_per_m2": -3.48, "asymmetry": 0.04}, "Si2": {"Vzz_1e21_V_per_m2": 2.93, "asymmetry": 0.01}, "Si3": {"Vzz_1e21_V_per_m2": 3.07, "asymmetry": 0.32}, "Si4": {"Vzz_1e21_V_per_m2": 3.64, "asymmetry": 0.89}}}, "structure": {"cell": {"a": 4.093, "b": 4.234, "c": 16.591}, "sites": [["La", "2a", 0, 0, 0], ["La", "2b", 0.5, 0, 0.2163], ["Co", "2a", 0, 0, 0.7903], ["Ni", "2b", 0.5, 0, 0.4267], ["Si", "2a", 0, 0, 0.3573], ["Si", "2a", 0, 0, 0.6512], ["Si", "2b", 0.5, 0, 0.567], ["Si", "2b", 0.5, 0, 0.857]], "relaxed_in": "r²SCAN", "starting_structure": "a calculated one from the Open Quantum Materials Database"}, "ground_state": {"method": "r²SCAN", "program": "our DFT code", "energy_above_hull_meV_per_atom": 18, "magnetic_order": "antiferromagnetic", "kind_of_order_is_decided_in_this_method": false}, "notes_on_the_results": {"notes": ["At Co, a coarser mesh of k-points changes the gradient by 9%.", "By Löwdin's projections, Co's d orbitals hold 8.00 electrons, and dxy + dx²−y² − (dxz + dyz)/2 − dz² is +0.02, with z along the axis of Vzz. These counts move charge from anions to cations, so they compare only between sites with like neighbours, and to about 0.03 electron. A positive imbalance makes Vzz more positive, but uneven p orbitals, which aren't counted, often outweigh it.", "At La1, La2, Ni, Si1, Si2, Si3 and Si4, a coarser mesh of k-points may change the gradient by up to a quarter, or by 0.04 × 10²¹ V/m² where it is small.", "Where the asymmetry is near 1, Vzz's sign and axis say little.", "The remaining notes are on the crystal's structure and ground state.", "The magnetic order is undecided, since the lowest states are too close to rank with confidence. Only some starts reach its moments, and DFT often gives such a metal moments that the real one lacks, so this one's may not be real."]}, "run_times": {"this_property": ["Our DFT code, r²SCAN single point with electric field gradients, 2 runs (16 atoms, spin-polarised): 2.4 min (288 k-points) and 3.9 min (720 k-points) on 16 vCPUs (AMD EPYC).", "Our DFT code, r²SCAN single point (16 atoms, 288 k-points, spin-polarised): 1.8 min on 16 vCPUs (AMD EPYC).", "Together these used 2.2 vCPU-hours."]}}